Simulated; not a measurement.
{"formula": "C10H10Cd2N4O10", "space_group": "P2_1/c", "property": "band gap under pressure", "method": {"name": "r²SCAN+rVV10, from cells of slightly less and more volume with the shape and atoms relaxed, at 0 K", "program": "dft", "known_error": "In our tests of r²SCAN on nine mostly stiff crystals without moments, the gap's dE/d ln V was on average 1.0 eV from the measured one and its dE/dP 7 meV per GPa, though a soft crystal's error per GPa can be many times that."}, "notes": ["Its molecules, chains or layers are only weakly bound to one another, so the modulus, and any slope per GPa, is rough.", "The remaining notes are on the crystal's structure and ground state.", "The gap in r²SCAN+rVV10 is typically 20 to 30% too narrow, by our tests."], "caution": "Some of these results are doubtful; see the notes after them.", "values": {"gap_slope_with_pressure_meV_per_GPa": -43.3, "gap_slope_with_log_volume_eV": 1.1, "least_direct_gap_slope_with_log_volume_eV": -0.04, "hydrostatic_bulk_modulus_GPa": 25.5}, "structure": {"cell": {"a": 10.259, "b": 6.246, "c": 13.827, "beta": 127.7}, "sites": [["Cd", "4e", 0.2222, 0.1699, 0.187], ["C", "4e", 0.0135, 0.0501, 0.4551], ["C", "4e", 0.3102, 0.7182, 0.4611], ["C", "4e", 0.4454, 0.2331, 0.4932], ["C", "4e", 0.4143, 0.709, 0.6845], ["C", "4e", 0.4276, 0.7305, 0.5854], ["O", "4e", 0.0496, 0.5221, 0.71], ["O", "4e", 0.052, 0.0425, 0.6454], ["O", "4e", 0.0998, 0.2165, 0.4889], ["O", "4e", 0.2736, 0.6713, 0.6579], ["O", "4e", 0.4558, 0.2286, 0.7076], ["N", "4e", 0.4205, 0.2382, 0.3879], ["N", "4e", 0.3929, 0.7595, 0.9136], ["H", "4e", 0.0137, 0.5168, 0.7613], ["H", "4e", 0.0184, 0.1255, 0.8561], ["H", "4e", 0.1791, 0.694, 0.4054], ["H", "4e", 0.354, 0.2094, 0.5072], ["H", "4e", 0.3426, 0.7524, 0.8229]], "relaxed_in": "r²SCAN+rVV10", "starting_structure": "a measured one from the Crystallography Open Database"}, "ground_state": {"method": "r²SCAN+rVV10", "program": "dft", "energy_above_hull_meV_per_atom": 128, "band_gap_eV": 3.5, "magnetic_order": "none"}, "notes_on_the_results": {"notes": ["With 2% less and more volume (steps of 0.02 in ln V), and the shape and atoms relaxed, the pressure changes by +0.55 and −0.47 GPa, which is a bulk modulus of 25.5 GPa. Each 1% of volume changes a by 0.18%, b by 0.65% and c by 0.02%, and the angles too.", "The r²SCAN+rVV10 gap changes by −20 meV when squeezed and by +24 meV when stretched, so dE/d ln V is 1.10 eV and dE/dP is −43.3 meV per GPa.", "The least direct gap changes by −2 meV when squeezed and by −4 meV when stretched, so its dE/d ln V is −0.04 eV and its dE/dP is 1.4 meV per GPa. The two sides differ, so that slope is rough.", "A slope of under 1 eV in the volume is within the method's error, so even its sign is unsure.", "The remaining notes are on the crystal's structure and ground state.", "The crystal's relaxation moved far from the starting structure.", "Its volume ends 8% smaller and its cell's b ends 10% shorter than in the measured structure from which it began. The calculation leaves out thermal and zero-point expansion."]}, "run_times": {"this_property": ["r²SCAN+rVV10 relaxation in a fixed cell, 7 runs (72 atoms, 54 k-points): from 39 s (1 step) to 2.6 min (6 steps) on 16 vCPUs, summing to 9.5 min.", "r²SCAN+rVV10 single point with band energies, 3 runs (72 atoms, 18 k-points, bands at 27 k-points): 15 to 31 s each on 16 vCPUs (Intel Xeon), summing to 74 s.", "Together these used 2.9 vCPU-hours."]}}